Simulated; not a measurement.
{"formula": "Sr3ScRhO6", "space_group": "R-3c", "property": "relaxed structure and formation energy", "method": {"name": "r²SCAN", "program": "dft", "known_error": "On oxides and halides in our tests, it missed measured formation enthalpies by 0.07 eV per atom and volumes by 1% on average. Its competing phases and elements may have used one too. Put on one zero, their energies agreed within 0.13 meV per atom in nine of ten, but about one magnetic run in fifty ended in another state."}, "notes": ["A learned potential took the relaxation's first steps, and DFT finished it. No distortion of lower symmetry was looked for, except any that an order of spins or orbitals brings, so the crystal may be unstable against one.", "The hull is built from a list of measured and predicted phases of these elements, in the same method. Most of those were relaxed by a learned potential and then loosely by DFT, which in a few left the potential's cell as it was.", "In our tests the cohesive energies of 22 transition metals missed by 0.4 eV per atom on average, and a compound carries its elements' errors in proportion.", "The formation energy is relative to fcc Sr (ferromagnetic in r²SCAN, unlike the real metal; the moments lower that metal by about 8 meV per Sr atom), hcp Sc (ferromagnetic in r²SCAN, unlike the real metal; the moments lower that metal by about 40 meV per Sc atom), fcc Rh and O₂ molecules.", "Our list of phases has no other structure of this formula, so none was compared.", "In our tests on compounds of Rh, Ir, Pd, Pt or Au with oxygen or a halogen, the gap in r²SCAN was typically 30 to 50% narrower than HSE06's, which may itself be too wide."], "structure": {"cell": {"a": 9.681, "c": 11.036}, "sites": [["Sr", "18e", 0.3695, 0, 0.25], ["Sc", "6a", 0, 0, 0.25], ["Rh", "6b", 0, 0, 0], ["O", "36f", 0.0206, 0.1733, 0.381]], "relaxed_in": "r²SCAN", "before_relaxation": {"source": "a calculated one from the Materials Project", "space_group": "R-3c", "cell": {"a": 9.779, "c": 11.159}, "sites": [["Sr", "18e", 0.3689, 0, 0.25], ["Sc", "6a", 0, 0, 0.25], ["Rh", "6b", 0, 0, 0], ["O", "36f", 0.0202, 0.1733, 0.3805]]}}, "values": {"formation_energy_eV_per_atom": -2.846, "energy_above_hull_meV_per_atom": 0, "cohesive_energy_eV_per_atom": 5.75, "band_gap_eV": 2.76, "gap_is_direct": false, "least_direct_gap_eV": 2.78, "density_g_per_cm3": 5.64, "volume_Å3_per_atom": 13.57, "magnetic_order": "none", "dimensions_of_bonding": 3, "is_polar": false, "nearest_neighbours_Å": {"Rh–O": 2.06, "Sc–O": 2.15, "Sr–O": 2.47}, "neighbours": {"Sr": "8 O at 2.47 to 2.70 Å", "Sc": "6 O at 2.15 Å [ScO₆ trigonal prism]", "Rh": "6 O at 2.06 Å [RhO₆ octahedron, angles 84 to 96°]", "O": "1 Rh at 2.06 Å, 1 Sc at 2.15 Å (Rh–O–Sc 82°) and 4 Sr at 2.47 to 2.70 Å"}, "shortest_distances_of_other_pairs_Å": {"Sc–Rh": 2.76, "Sr–Rh": 3.2, "Sr–Sr": 3.58, "Sr–Sc": 3.58}, "lowest_mixture_of_other_formulas": [{"formula": "Sr4ScRh2O9", "space_group": "P321", "share_of_atoms": 0.623, "formation_energy_eV_per_atom": -2.547, "structure_is_by_analogy": true}, {"formula": "SrO", "space_group": "Fm-3m", "share_of_atoms": 0.182, "formation_energy_eV_per_atom": -2.976, "structure_is_from": "the Materials Project"}, {"formula": "SrSc2O4", "space_group": "Pnma", "share_of_atoms": 0.182, "formation_energy_eV_per_atom": -3.647, "structure_is_from": "the Materials Project"}, {"formula": "Rh", "share_of_atoms": 0.013}], "energy_above_that_mixture_meV_per_atom": -54}, "notes_on_the_results": {"notes": ["Through its 8 O, Sr shares faces with 4 Sr and 2 Rh, edges with 4 Sr and 3 Sc, and corners with 4 Sr, 2 Sc and 2 Rh. Through its 6 O, Sc shares faces with 2 Rh, edges with 9 Sr, and corners with 6 Sr. Through its 6 O, Rh shares faces with 6 Sr and 2 Sc, and corners with 6 Sr.", "The relaxed crystal is itself among the listed phases, one from the Materials Project, and the Materials Project or the COD lists a sample in its space group.", "No moments survive from a start with parallel spins.", "The band gap is indirect, from Γ to a point near k = (0.33, 0.03, 0.15). At their nearest, the two edges' k-points lie 0.27 Å⁻¹ apart. The least direct gap lies at Γ. Here k is in the reciprocal axes of the conventional cell."]}, "run_times": {"relaxation_and_ground_state": ["r²SCAN single point, 2 runs (22 atoms): 9 s (32 k-points, spin-polarised) and 13 s (128 k-points) on 4 vCPUs (AMD EPYC).", "r²SCAN relaxation (22 atoms, 32 k-points, 4 steps): 9 s on 4 vCPUs (AMD EPYC).", "r²SCAN single point with band energies, 2 runs (22 atoms, 32 k-points): 5 s (bands at 43 k-points) and 7 s (bands at 31 k-points) on 16 vCPUs (AMD EPYC).", "r²SCAN single point with band energies, 2 runs (22 atoms, 32 k-points): 18 s (bands at 19 k-points) and 21 s (bands at 26 k-points) on 4 vCPUs (AMD EPYC).", "Together these used 7.9 vCPU-minutes."]}}